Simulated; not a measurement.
{"formula": "CuClF4", "space_group": "P2/c", "property": "effective masses", "method": {"name": "r²SCAN+rVV10 without spin–orbit coupling or phonons, as the bare bands' conductivity masses, averaged over each edge's carriers at 300 K", "program": "The DFT code and BoltzTraP2 26.3.1"}, "notes": ["A carrier's mass is the harmonic mean over directions.", "The distance to the next band is the least at one k-point, among the states within 0.1 eV of the edge.", "The moments are held in their order, which a real crystal may have lost at 300 K. Another order, even of nearly the same energy, can halve or double a heavy mass.", "Values are capped at 50 mₑ. A heavier mass is only rough, and the interpolation's noise can make it far too light.", "The remaining notes are on the crystal's structure and ground state.", "Without a U, the gap in r²SCAN+rVV10 of a compound with moments on an open d shell can be several times too narrow.", "r²SCAN+rVV10 can choose the wrong magnetic order, or give one to a crystal that really has none."], "caution": "Some of these results are doubtful; see the notes after them.", "structure": {"cell": {"a": 6.152, "b": 5.967, "c": 5.025, "beta": 110.21}, "sites": [["Cu", "2e", 0, 0.1181, 0.25], ["Cl", "2f", 0.5, 0.3264, 0.25], ["F", "4g", 0.1795, 0.1029, 0.64], ["F", "4g", 0.1844, 0.3508, 0.1736]], "relaxed_in": "r²SCAN+rVV10", "starting_structure": "a calculated one from the Alexandria database"}, "values": {"electron_mass_mₑ": 32, "electron_masses_by_direction_mₑ": {"at 14° from c": 21, "along b": 33, "at 14° from the normal to the bc plane": "over 50"}, "electron_mass_within_layers_mₑ": 32, "electron_density_of_states_mass_mₑ": 19, "effective_density_of_conduction_states_at_300_K_per_cm3": 2.1e+21, "distance_to_the_next_conduction_band_of_its_spin_eV": 0.0, "hole_mass_mₑ": 20, "hole_masses_by_direction_mₑ": {"at 15° from [10−1]": 9.7, "at 2° from [101]": 37, "along b": 46}, "hole_mass_within_layers_mₑ": 15, "hole_density_of_states_mass_mₑ": 27, "effective_density_of_valence_states_at_300_K_per_cm3": 3.5e+21, "distance_to_the_next_valence_band_of_its_spin_eV": 0.0}, "ground_state": {"method": "r²SCAN+rVV10", "program": "dft", "energy_above_hull_meV_per_atom": 88, "magnetic_order": "antiferromagnetic"}, "notes_on_the_results": {"notes": ["Electrons: 21.0 mₑ at 14° from c, 33.3 along b and 63 at 14° from the normal to the bc plane, with a harmonic mean of 32.1. Within the layers the mass runs from 21.0 mₑ at 14° from c to 63 at 14° from the normal to the bc plane, with a harmonic mean of 31.6, or 29.6 with the heavier counted as 50. Their density-of-states mass, with all bands and valleys, is 19.2 mₑ. At the edge's own wavevector, the next band of its spin lies 0.02 eV higher. Among the states within 0.1 eV of the edge, that vertical distance falls to zero.", "The gap of these bands, 0.64 eV, is well under HSE06's, 1.46, but HSE06 can overstate the gaps of such compounds, so either may be the nearer.", "The magnetic cell is twice as large as the crystal's primitive cell. That folds the bands, so the next band can be the same one, brought from another wavevector.", "The interpolation failed our checks on a uniform k-mesh of 160 points, so these masses are from one of 400, with any finer points near the band edges.", "The remaining notes are on the crystal's structure and ground state.", "The crystal's relaxation began in space group P-1 with 12 atoms in the primitive cell, and ended within 0.03 Å of the higher symmetry of space group P2/c."], "on_the_method": {"known_error": "We have no test on magnets or on bands as narrow as its electrons' and holes', whose masses depend strongly on the functional, and whose real carriers often hop as small polarons."}}, "run_times": {"this_property": ["r²SCAN+rVV10 single point with band energies, 14 runs (24 atoms, 120 k-points, spin-polarised): from 26 s (bands at 2 k-points) to 2.4 min (bands at 320 k-points) on 16 vCPUs (Intel Xeon), summing to 19 min.", "BoltzTraP2, band interpolation and Boltzmann transport (24 atoms, 16 bands, 613 irreducible k-points): 10 s on 4 vCPUs (Intel Xeon).", "BoltzTraP2, band interpolation and Boltzmann transport (24 atoms, 16 bands, 1,741 irreducible k-points): 21 s on 32 vCPUs (AMD EPYC).", "Together these used 5.4 vCPU-hours."]}}